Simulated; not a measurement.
{"formula": "HfTaTe4", "space_group": "P2/m", "property": "optical response and colour of a metal", "method": {"name": "r²SCAN+rVV10", "program": "dft", "known_error": "In our tests on 21 metals, its reflectance near 633 nm missed the measured one by 4 percentage points in the median, but by 19 to 28 in copper, TiN and AuAl₂, and in an earlier test by 38 in VN."}, "notes": ["The spectrum is that of independent particles, without local fields or spin–orbit coupling. The free electrons' damping isn't calculated, but taken as 0.1 eV. The transitions between bands are smeared by 0.1 eV, and their lifetimes, which would smooth peaks and dips, are left out.", "A reflectance is a flat surface's at normal incidence, and the colour is that of its mirror reflection in daylight. They and ε are means over polarisations. The film is free-standing and has that mean ε, and the sunlight is AM1.5G. The sphere is far smaller than the wavelength, and a value for a range is a mean over photon energy. The dip is the lowest clear local minimum from 390 to 750 nm, and its place is only rough.", "Local fields would change ε most for light polarised perpendicular to its layers.", "The lowest plasmon is taken as the first energy at which ε₁ rises through zero with an ε₂ under 2, or under 5 if that zero is sharp. The strongest peak of energy loss can lie far higher. Over 8 eV ε₁ often grazes zero, so the plasmon can be many eV wide, and another zero could have counted. Its energy hasn't been tested against measurement."], "structure": {"cell": {"a": 6.619, "b": 3.815, "c": 7.339, "beta": 107.4}, "sites": [["Hf", "1a", 0, 0, 0], ["Ta", "1e", 0.5, 0.5, 0], ["Te", "2m", 0.2547, 0, 0.7474], ["Te", "2n", 0.2578, 0.5, 0.2563]], "relaxed_in": "r²SCAN+rVV10", "starting_structure": "a calculated one from the Alexandria database"}, "values": {"unscreened_plasma_energy_of_free_electrons_eV": 3.57, "least_unscreened_plasma_energy_over_polarisations_eV": 1.02, "polarisation_of_plasmon_and_onset": "in the direction in which the crystal conducts best", "lowest_plasmon_eV": 17.82, "interband_onset_eV": null, "reflectance_percent": {"450 nm": 27, "550 nm": 25, "633 nm": 35, "650 nm": 38}, "permittivity_at_633_nm": {"ε1": 2.2, "ε2": 4.7}, "dip_in_reflectance": {"wavelength_nm": 540, "reflectance_percent": 25}, "interband_ε2": {"0.5 eV": 15, "0.75 eV": 14, "1 eV": 18, "1.25 eV": 12, "1.5 eV": 7.0, "2 eV": 4.3, "3 eV": 5.6, "5 eV": 9.8}, "colour_CIELAB": {"L*": 59, "a*": 9, "b*": -1, "C*": 9}, "sunlight_absorbed_by_an_opaque_piece_percent": 58, "daylight_through_a_10_nm_film_percent": 62, "width_of_hyperbolic_range_eV": 0.39, "absorption_of_a_small_sphere_in_water_um2_per_um3": {"400 to 700 nm": 17, "700 to 1350 nm": 9.1}, "mean_interband_ε2_from_800_to_2500_nm": 13}, "ground_state": {"method": "r²SCAN+rVV10", "program": "dft", "energy_above_hull_meV_per_atom": 54, "magnetic_order": "none"}, "notes_on_the_results": {"notes": ["The free electrons' plasma energy is 3.57 eV (4.4 along a, 4.2 along b and 1.0 perpendicular to the ab plane). The plasmon is given for light polarised in the direction in which the crystal conducts best. That polarisation's ε₁ first rises through zero at 2.03 eV, but with an ε₂ of 3.8 that is too damped to count as a plasmon. With such a loss a zero counts only if its width is under a fifth of its energy, and this one's width is 0.62 eV. The lowest zero that is sharp, or has little loss, is the plasmon at 17.82 eV.", "Up to 8 eV, the mean ε₂ of the transitions between bands has local peaks of 18 at 1.0 eV and 11 at 4.6 eV. For light polarised in the direction in which the crystal conducts best, the ε₂ of the transitions between bands is already over 1 at 0.3 eV, the lowest energy that is looked at, so no onset is given. A clear window, in which it stays under 1 just above the plasmon, is looked for only where the plasmon lies under 5 eV.", "At 633 nm, by axis, ε is −2.0 + 6.2i along b, −0.96 + 4.0i along a and 9.6 + 3.9i perpendicular to the ab plane. Depending on the polarisation, the reflectance runs from 29 to 43%, a contrast of 15 points by the unrounded values.", "Between 0.5 and 5 eV, a small sphere of it in water absorbs with its most prominent peak at 1.92 eV, where its cross-section for each volume is 25 μm² per μm³ and ε is −1.5 + 4.1i for the polarisation that absorbs most. By 5 eV that cross-section has risen further, to 37. The sphere's plasmon needs ε₁ near −3.5 and a small ε₂.", "From 0.34 eV to 0.73 eV the crystal is hyperbolic: ε₁ is negative for one polarisation and positive for another, and in both larger in size than ε₂. The loss matters least at 0.40 eV, where ε is −97 + 48i along a and 7.1 + 3.4i perpendicular to the ab plane. Its lower end is set by the positive ε₁, and just beyond it ε is 4.7 + 4.8i perpendicular to the ab plane. Its upper end is set by the negative ε₁, and just beyond it ε is −20 + 21i along b. The next widest such range is from 1.25 to 1.58 eV."]}, "run_times": {"this_property": ["r²SCAN+rVV10 single point with independent-particle optics (6 atoms, 336 k-points, 168-point k-mesh for the optics, 112 bands, k·p interpolation between the k-points): 88 s on 4 vCPUs (AMD EPYC)."]}}